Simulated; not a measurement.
{"formula": "Mg3TeO6", "space_group": "R-3", "property": "pair of antisites", "of": {"defect": "Mg and Te on each other's sites", "charge": 0}, "method": {"name": "r²SCAN supercell, relaxed in a fixed cell", "program": "dft", "known_error": "It wasn't checked against measurement; in our tests larger cells changed it by up to 0.52 eV, and may change it by more where the two atoms aren't neighbours or leave their sites."}, "notes": ["Two nearby atoms of unlike elements, from among Mg and Te, were exchanged in a supercell of 80 atoms that repeats every 10.3 Å, and all atoms were relaxed in the fixed cell.", "Only the neutral defect was calculated, though in a crystal with a gap a charged one may cost less.", "An element's sites are numbered in the order in which the structure lists them.", "The values leave out spin–orbit coupling.", "The remaining notes are on the crystal's structure and ground state.", "The gap in r²SCAN is typically 20 to 30% too narrow, by our tests."], "caution": "The crystal's structure or ground state is in some doubt; see the notes after the results.", "structure": {"cell": {"a": 8.6, "c": 10.323}, "sites": [["Mg", "18f", 0.0404, 0.2654, 0.2111], ["Te", "3a", 0, 0, 0], ["Te", "3b", 0, 0, 0.5], ["O", "18f", 0.025, 0.1857, 0.8844], ["O", "18f", 0.0291, 0.2017, 0.4006]], "relaxed_in": "r²SCAN", "starting_structure": "a calculated one from the Materials Project"}, "values": {"energy_to_exchange_two_nearby_atoms_eV": 5.59}, "ground_state": {"method": "r²SCAN", "program": "dft", "energy_above_hull_meV_per_atom": 0, "magnetic_order": "none"}, "notes_on_the_results": {"notes": ["The cheapest pair is Mg–Te1 (3.05 Å), whose exchange takes 5.59 eV.", "The mean distance to the atoms that were nearest to each site goes from 2.09 to 1.94 Å with Te on Mg's site (5 O, which end at 1.86 to 2.03 Å) and from 1.92 to 2.08 Å with Mg on Te1's site (6 O, which end at 1.96 to 2.29 Å). The distances that shorten by 0.4 Å or more, to under 3.6 Å, are 1 O–O from 3.34 to 2.92 Å and 1 O–O from 3.65 to 3.20 Å.", "The crystal's gap in r²SCAN is 3.99 eV, and the swap leaves 6.0 electrons in it, about 0.5 eV above the valence band, and 12.0 electrons in it, about 1.2 eV above the valence band, and 2.0 empty states in it, about 3.1 eV above the valence band. Further filled levels lie up to about 0.2 eV above the valence band.", "A learned potential (PET-OMat) gave DFT its first guesses, and found no other low minimum by pushing the atoms around this pair, leaving aside any in which it goes back. Also relaxed: Mg–Te2 (3.13 Å), 0.41 eV higher.", "The remaining notes are on the crystal's structure and ground state.", "Learned potentials relaxed some other structures of this formula and put them higher, and DFT didn't calculate them, so one may still be lower."]}, "run_times": {"this_property": ["The learned potential PET-OMat, relaxations of a supercell with an antisite pair (80 atoms, 2 defect positions): 2.2 min on 16 vCPUs (AMD EPYC).", "r²SCAN relaxation in a fixed cell, 3 runs (80 atoms, 2×2×2 k-mesh, 5 steps): 26 to 29 s each on 16 vCPUs (AMD EPYC), summing to 83 s.", "r²SCAN single point, 5 runs (80 atoms): from 29 s (2×2×2 k-mesh, spin-polarised) to 41 s (3×3×3 k-mesh) on 16 vCPUs (AMD EPYC), summing to 3.0 min.", "r²SCAN single point (20 atoms, 108 k-points): 9 s on 4 vCPUs (AMD EPYC).", "Together these used 1.8 vCPU-hours.", "Its runs, timed or not, include those on the perfect crystal."]}}